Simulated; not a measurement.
{"formula": "C22H14Cl2F4N6O2Zn", "space_group": "C2", "property": "orbital make-up of the electronic states", "method": {"name": "r²SCAN+rVV10, with Löwdin's projections of the states", "program": "our DFT code", "known_error": "In our tests on 61 crystals, our DFT code and VASP agreed within 0.05 eV on a centre and 1 point on a share nine times in ten, but another choice of orbitals often changes a share by 10 to 60% of itself, and typically moves a centre by 0.1 eV, or by 0.3 for an early metal's d and 0.7 for a metal's p."}, "notes": ["Our DFT code projects the states on free atoms' orbitals, made orthogonal by Löwdin's method, and our own script averages over energy, so counts and shares are approximate.", "A shell's centre is the mean energy of the middle 80% of its filled states, over all its element's atoms, and its marks are the means around their 10% and 90% points. Its count includes its share of the bonds, so a formally empty shell has one too.", "What a shell has below the lowest energy that is counted, as in the 2s bands of N, O and F, is left out, so its count can be short.", "In our tests against measurement (in arXiv:1505.05245 and arXiv:2007.11150), r²SCAN put the d states of Zn and Cd 1.6 to 3.2 eV too high.", "Energies are from the valence-band top, and states are counted down to −12 eV, or −17 for Zn 3d. A shell may have gaps between its marks, so its centre is a mean and needn't be a level. Weight in a distant band can pull a mark far out, and the centre too.", "The shares of the highest filled and the lowest empty state are means over any states that are degenerate with them. Those within 0.3 eV can differ, since a flatter band nearby can outweigh that state.", "The rest of the states lies in shells that aren't named, such as most elements' outer s, or in no orbital, as between the atoms. Most metals' empty p shells aren't projected on, so their neighbours' counts and shares take in part of that weight.", "The remaining notes are on the crystal's structure and ground state.", "In a crystal of molecules, the gap in r²SCAN+rVV10 was typically 35 to 45% narrower than by G₀W₀ in our tests."], "values": {"filled_shells": {"Zn 3d": {"electrons_per_atom": 10.0, "centre_eV": -5.28, "lower_mark_eV": -5.7, "upper_mark_eV": -3.5}, "C 2p": {"electrons_per_atom": 2.5, "centre_eV": -5.36, "lower_mark_eV": -9.6, "upper_mark_eV": -1.0}, "O 2p": {"electrons_per_atom": 4.6, "centre_eV": -3.14, "lower_mark_eV": -6.4, "upper_mark_eV": -0.7}, "N 2p": {"electrons_per_atom": 3.5, "centre_eV": -5.05, "lower_mark_eV": -9.8, "upper_mark_eV": -1.1}, "H 1s": {"electrons_per_atom": 0.6, "centre_eV": -6.32, "lower_mark_eV": -9.7, "upper_mark_eV": -3.7}, "Cl 3p": {"electrons_per_atom": 5.7, "centre_eV": -1.43, "lower_mark_eV": -3.4, "upper_mark_eV": -0.7}, "F 2p": {"electrons_per_atom": 5.3, "centre_eV": -5.93, "lower_mark_eV": -9.1, "upper_mark_eV": -3.3}}, "shares_within_0.3_eV_of_the_valence_band_top_percent": {"C 2p": 65, "N 2p": 17, "F 2p": 9, "O 2p": 8, "Cl 3p": 1, "the rest": 1}, "shares_within_0.3_eV_of_the_conduction_band_bottom_percent": {"C 2p": 47, "N 2p": 42, "O 2p": 6, "Cl 3p": 1, "the rest": 4}, "shares_of_the_highest_filled_state_percent": {"C 2p": 66, "N 2p": 18, "F 2p": 8, "O 2p": 7, "the rest": 1}, "shares_of_the_lowest_empty_state_percent": {"C 2p": 49, "N 2p": 41, "O 2p": 6, "the rest": 3}}, "structure": {"cell": {"a": 12.998, "b": 5.212, "c": 16.383, "beta": 99.52}, "sites": [["Zn", "2a", 0, -0.0378, 0], ["C", "4c", 0.087, 0.5049, 0.1957], ["C", "4c", 0.0914, 0.3112, 0.1384], ["C", "4c", 0.088, 0.2992, 0.8867], ["C", "4c", 0.0906, 0.4983, 0.8305], ["C", "4c", 0.1092, 0.6726, 0.6012], ["C", "4c", 0.1564, 0.8674, 0.5635], ["C", "4c", 0.1635, 0.4809, 0.6484], ["C", "4c", 0.1848, 0.6262, 0.2408], ["C", "4c", 0.18, 0.1834, 0.3786], ["C", "4c", 0.2276, 0.9884, 0.3395], ["C", "4c", 0.2351, 0.3702, 0.4265], ["O", "4c", 0.228, 0.0571, 0.7684], ["N", "4c", -0.0028, 0.2097, 0.9023], ["N", "4c", 0.0039, 0.5995, 0.7896], ["N", "4c", 0.1618, 0.8197, 0.2908], ["H", "4c", 0.0839, 0.8424, 0.2901], ["H", "4c", 0.1096, 1.0117, 0.5272], ["H", "4c", 0.1232, 0.3316, 0.6761], ["H", "4c", 0.1644, 0.2406, 0.1235], ["H", "4c", 0.1587, 0.2138, 0.9198], ["H", "4c", 0.164, 0.5785, 0.8194], ["H", "4c", 0.1936, 0.5168, 0.4547], ["Cl", "4c", 0.1523, 0.7705, 0.0189], ["F", "4c", 0.004, 0.6685, 0.5911], ["F", "4c", 0.0743, 0.1846, 0.3673]], "relaxed_in": "r²SCAN+rVV10", "starting_structure": "a measured one from the Crystallography Open Database"}, "ground_state": {"method": "r²SCAN+rVV10", "program": "our DFT code", "energy_above_hull_meV_per_atom": 293, "magnetic_order": "none"}, "notes_on_the_results": {"notes": ["The remaining notes are on the crystal's structure and ground state.", "Its volume ends 9% smaller than in the measured structure from which it began. The calculation leaves out thermal and zero-point expansion."]}, "run_times": {"this_property": ["Our DFT code, r²SCAN+rVV10 single point with density of states (51 atoms, 75 k-points, 576-point k-mesh for the density of states): 6.5 min on 16 vCPUs (Intel Xeon)."]}}